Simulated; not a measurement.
{"material": "amorphous SiO₂/largely crystalline HfO₂ with an oxide layer of Mg", "family": "dipole layers between amorphous silica and largely crystalline hafnia", "design": {"dopant": "Mg", "codopant": null, "share": 50}, "added_cations_1e14_per_cm2": {"Mg": 7.26}, "method": "Learned potentials made this structure. NEP89 quenched the two films, and PET-MAD relaxed them, and then, with every mass set to 25 u, melted the middle of the stack at 5000 K, held it at 3200 K for 4.5 ps, cooled it to 1400 K in 9 ps and then to 100 K, and relaxed it. r²SCAN at 500 eV (PAW, Γ point, dipole correction) then relaxed it for up to 12 steps, towards 0.12 eV/Å. Atoms tagged 0 stayed where the potentials put them, and those tagged 2 moved as one body. A threshold shift is the vacuum step of a blank, which is the same stack with a layer of HfO₂, less this stack's.", "check_against_measurements": "This method missed its check: for six elements, differences between mean shifts were 0.32 V off, where 0.25 was allowed and predicting no change gives 0.44. That supports a large change's direction, and not its size. The other quantities are unchecked.", "limits": "There is no silicon channel, gate metal or fixed charge, and the layer was put at the interface by hand. The potentials have no explicit long-range electrostatics. PET-MAD's energies favour large dipoles more than r²SCAN's do, so it probably exaggerates differences between layers. The slab's free faces can set its gap.", "note": "This is one small glass. Its step scatters by about 0.8 V from glass to glass, so only the mean of many is a prediction. A state's shares are as the DFT code divides it among the atoms, and another division would give other shares.", "caution": "Some of these results are doubtful; see the notes after them.", "zero_of_the_shifts": "The blank only adds HfO₂ to HfO₂, which should shift nothing, yet its vacuum step lies 0.26 ± 0.05 V from that of the stack with no layer, for an unknown cause. So the zero of these shifts is unsure by about that much, and those from the blank were mostly more negative than the measured ones.", "threshold_shift_of_all_cells_V": {"mean": -0.404, "standard_error": 0.085, "cells": 128, "mean_from_the_stack_with_no_layer": -0.139}, "r2SCAN": {"vacuum_step_hafnia_less_silica_eV": -0.324, "slab_gap_eV": 4.615, "highest_filled_state_shares": {"Si": 0.0, "O": 0.95, "Hf": 0.04, "Mg": 0.01}, "lowest_empty_state_shares": {"Si": 0.0, "O": 0.46, "Hf": 0.53, "Mg": 0.01}, "threshold_shift_V": -1.216, "largest_force_left_eV_per_angstrom": 0.097, "dopants": {"Mg": {"effective_coordination_number": 4.35, "oxygen_bond_angstrom": 2.027, "share_of_its_oxygens_on_Si": 0.48, "share_of_its_oxygens_on_Hf": 0.72}}, "Si_O_Si_bridges": 40, "oxygens_on_one_Si": 16, "O_O_bonds": 0}, "structure_from_the_learned_potentials": {"cell_angstrom": [10.5, 10.5, 28.0], "elements": "Si O Si O O O O Si Si Si O Si Si O O O O O Si O O O Si Si O O Si O O Si Si O Si O O O O O Si O O Si O O O O O Si Si O O O O Si Si O O O O O O Si Si O O O O Si O Si O O O Hf Hf O Hf Hf O Hf Hf O O O O O O O O O Hf Hf Hf O O O O O O O Hf Hf Hf Hf O O O O Hf O O O Hf O O Hf O O O O O Hf O O O O O Hf O O O O Hf O Hf Hf Hf Hf O O O O O Hf O O Mg Mg O Mg O Mg Mg O Mg O O O Mg Mg", "tags": "1111100100001101100111010101011000010011100001010010110000011100101110112221112112112111112221111212111212121111121222121121221211121111121112211111111111111111", "positions_angstrom": [[6.485, 6.877, 9.627], [0.405, 9.418, 11.8], [4.138, 5.882, 12.118], [2.735, 2.266, 12.032], [7.557, 0.573, 10.04], [4.228, 0.771, 5.947], [3.615, 0.023, 8.302], [0.156, 5.256, 9.594], [8.544, 1.323, 6.063], [1.654, 8.799, 6.568], [7.317, 7.693, 6.044], [6.32, 3.353, 6.099], [8.159, 4.686, 11.031], [5.256, 4.483, 9.007], [10.498, 6.438, 8.489], [7.0, 5.756, 10.673], [6.59, 8.249, 10.494], [3.289, 8.769, 6.398], [4.272, 9.977, 6.917], [4.782, 10.039, 11.468], [0.256, 1.47, 11.974], [9.198, 4.639, 9.779], [1.027, 1.058, 5.779], [5.15, 2.88, 8.972], [3.034, 5.487, 7.964], [5.689, 2.112, 10.339], [7.544, 6.204, 6.687], [0.802, 5.68, 10.962], [8.376, 9.32, 7.928], [6.522, 1.517, 14.168], [7.084, 1.716, 11.102], [3.107, 3.1, 7.073], [0.102, 6.146, 6.909], [7.594, 2.522, 5.515], [7.888, 10.376, 5.647], [7.844, 3.122, 11.151], [9.104, 5.886, 6.38], [1.35, 9.315, 8.109], [1.373, 2.274, 12.921], [9.94, 0.122, 9.666], [5.346, 4.858, 12.374], [2.081, 4.222, 7.609], [1.308, 1.248, 7.384], [0.946, 4.78, 6.601], [2.177, 1.953, 5.0], [4.346, 7.406, 11.685], [8.712, 1.345, 7.708], [5.442, 8.632, 11.692], [7.343, 9.203, 6.648], [6.665, 4.953, 6.107], [7.071, 1.213, 12.628], [1.139, 9.95, 5.52], [6.079, 0.109, 14.755], [4.099, 5.59, 9.181], [8.544, 0.18, 8.832], [5.803, 9.532, 7.039], [6.145, 2.661, 7.578], [0.892, 7.412, 6.259], [7.179, 6.339, 8.266], [8.764, 5.297, 12.403], [3.418, 5.298, 10.674], [0.417, 0.252, 10.933], [2.012, 0.276, 8.496], [4.918, 3.121, 5.262], [1.45, 7.386, 13.01], [10.025, 1.533, 5.418], [1.85, 0.522, 10.098], [0.331, 8.538, 13.162], [3.603, 2.54, 9.375], [3.613, 2.255, 5.773], [4.905, 6.959, 9.154], [6.174, 8.338, 13.132], [2.103, 9.569, 21.151], [9.109, 7.898, 22.281], [0.37, 5.461, 20.672], [8.764, 1.867, 18.029], [9.148, 2.537, 20.028], [2.418, 2.585, 16.079], [9.119, 4.472, 21.178], [7.336, 6.193, 16.416], [5.545, 7.866, 18.594], [7.36, 6.653, 22.409], [5.323, 2.579, 14.007], [7.357, 0.993, 19.901], [5.608, 1.506, 21.855], [5.943, 1.842, 17.974], [0.366, 8.738, 19.006], [7.313, 6.376, 18.596], [0.552, 5.835, 14.878], [5.391, 7.112, 16.692], [3.85, 0.17, 21.688], [7.352, 0.17, 21.699], [5.607, 7.906, 22.274], [3.788, 8.842, 18.884], [3.874, 3.558, 19.594], [8.721, 4.635, 16.712], [3.557, 0.875, 16.008], [3.862, 9.092, 22.991], [7.523, 2.152, 15.308], [9.11, 1.502, 21.871], [7.363, 0.187, 18.016], [5.136, 4.477, 14.364], [3.719, 0.201, 17.87], [3.87, 5.464, 20.671], [3.924, 6.258, 18.808], [2.109, 1.506, 21.853], [0.345, 6.145, 18.729], [2.098, 6.999, 20.474], [0.216, 5.397, 16.772], [3.985, 1.0, 19.825], [9.086, 9.782, 17.29], [3.459, 5.7, 13.595], [2.092, 2.57, 20.021], [5.62, 4.478, 21.168], [1.206, 4.016, 9.024], [0.349, 0.168, 21.698], [5.6, 6.998, 20.468], [3.86, 6.651, 22.412], [6.792, 5.616, 14.524], [0.355, 9.088, 22.999], [7.337, 8.913, 19.011], [5.545, 8.797, 15.141], [7.349, 9.091, 23.0], [2.148, 6.597, 16.809], [2.119, 4.476, 21.17], [0.36, 6.647, 22.418], [7.367, 3.613, 19.481], [7.375, 5.462, 20.671], [0.358, 3.556, 19.636], [5.986, 4.518, 16.675], [0.871, 3.801, 12.935], [5.609, 9.571, 21.139], [7.423, 3.12, 17.045], [3.583, 8.569, 14.906], [0.196, 5.684, 12.937], [9.119, 7.905, 18.632], [5.601, 2.56, 20.018], [2.106, 7.901, 22.28], [7.457, 8.001, 15.361], [2.303, 1.808, 18.056], [0.305, 1.045, 19.85], [9.113, 6.995, 20.473], [9.103, 9.565, 21.154], [2.078, 7.75, 18.482], [9.454, 7.677, 13.291], [9.326, 7.112, 16.789], [4.108, 5.473, 17.089], [2.27, 10.021, 15.246], [3.576, 4.143, 15.755], [7.616, 6.965, 13.327], [1.998, 9.667, 17.293], [9.297, 8.7, 15.559], [0.343, 0.04, 18.126], [0.854, 3.577, 16.699], [2.386, 6.948, 14.764], [0.479, 9.332, 14.577], [1.596, 1.65, 14.405], [5.617, 9.709, 17.291], [3.866, 1.085, 10.895], [2.405, 3.59, 10.65]]}, "structure_after_r2SCAN": {"cell_angstrom": [10.5, 10.5, 28.0], "elements": "Si O Si O O O O Si Si Si O Si Si O O O O O Si O O O Si Si O O Si O O Si Si O Si O O O O O Si O O Si O O O O O Si Si O O O O Si Si O O O O O O Si Si O O O O Si O Si O O O Hf Hf O Hf Hf O Hf Hf O O O O O O O O O Hf Hf Hf O O O O O O O Hf Hf Hf Hf O O O O Hf O O O Hf O O Hf O O O O O Hf O O O O O Hf O O O O Hf O Hf Hf Hf Hf O O O O O Hf O O Mg Mg O Mg O Mg Mg O Mg O O O Mg Mg", "tags": "1111100100001101100111010101011000010011100001010010110000011100101110112221112112112111112221111212111212121111121222121121221211121111121112211111111111111111", "positions_angstrom": [[6.497, 6.853, 9.626], [0.498, 9.307, 11.72], [4.266, 5.717, 12.081], [2.829, 2.066, 12.006], [7.53, 0.543, 10.002], [4.228, 0.771, 5.947], [3.615, 0.023, 8.302], [0.18, 5.271, 9.59], [8.544, 1.323, 6.063], [1.654, 8.799, 6.568], [7.317, 7.693, 6.044], [6.32, 3.353, 6.099], [8.194, 4.647, 11.02], [5.261, 4.464, 9.015], [10.498, 6.438, 8.489], [7.058, 5.757, 10.686], [6.644, 8.248, 10.432], [3.289, 8.769, 6.398], [4.272, 9.977, 6.917], [4.77, 9.912, 11.448], [0.273, 1.365, 11.991], [9.249, 4.584, 9.783], [1.027, 1.058, 5.779], [5.153, 2.861, 8.976], [3.034, 5.487, 7.964], [5.69, 2.064, 10.327], [7.544, 6.204, 6.687], [0.802, 5.889, 10.886], [8.376, 9.32, 7.928], [6.677, 1.384, 14.124], [7.094, 1.679, 11.078], [3.107, 3.1, 7.073], [0.102, 6.146, 6.909], [7.594, 2.522, 5.515], [7.888, 10.376, 5.647], [7.834, 3.094, 11.126], [9.104, 5.886, 6.38], [1.35, 9.315, 8.109], [1.443, 2.206, 12.823], [9.93, 0.103, 9.677], [5.394, 4.588, 12.258], [2.081, 4.222, 7.609], [1.308, 1.248, 7.384], [0.946, 4.78, 6.601], [2.177, 1.953, 5.0], [4.554, 7.237, 11.697], [8.712, 1.345, 7.708], [5.531, 8.559, 11.669], [7.343, 9.203, 6.648], [6.665, 4.953, 6.107], [7.159, 1.087, 12.566], [1.139, 9.95, 5.52], [6.382, -0.015, 14.816], [4.097, 5.567, 9.183], [8.544, 0.18, 8.832], [5.803, 9.532, 7.039], [6.145, 2.661, 7.578], [0.892, 7.412, 6.259], [7.179, 6.339, 8.266], [8.846, 5.216, 12.384], [3.422, 5.246, 10.67], [0.439, 0.181, 10.919], [2.012, 0.276, 8.496], [4.918, 3.121, 5.262], [1.585, 7.3, 12.994], [10.025, 1.533, 5.418], [1.851, 0.501, 10.085], [0.469, 8.455, 13.096], [3.61, 2.504, 9.358], [3.613, 2.255, 5.773], [4.913, 6.93, 9.156], [6.326, 8.326, 13.074], [2.256, 9.358, 21.013], [9.262, 7.686, 22.144], [0.523, 5.25, 20.535], [8.904, 1.678, 17.889], [9.301, 2.328, 19.899], [2.537, 2.436, 16.009], [9.272, 4.26, 21.041], [7.476, 6.027, 16.282], [5.678, 7.686, 18.489], [7.513, 6.442, 22.271], [5.413, 2.368, 13.972], [7.503, 0.799, 19.766], [5.761, 1.294, 21.718], [6.093, 1.66, 17.83], [0.5, 8.546, 18.892], [7.461, 6.202, 18.444], [0.718, 5.548, 14.739], [5.532, 6.955, 16.576], [4.004, -0.041, 21.55], [7.505, -0.042, 21.562], [5.76, 7.695, 22.137], [3.917, 8.661, 18.771], [4.028, 3.356, 19.459], [8.861, 4.477, 16.596], [3.65, 0.699, 15.871], [4.015, 8.881, 22.854], [7.716, 2.122, 15.144], [9.263, 1.29, 21.734], [7.502, 0.004, 17.884], [5.272, 4.28, 14.287], [3.859, 0.017, 17.748], [4.023, 5.253, 20.534], [4.068, 6.074, 18.679], [2.262, 1.294, 21.716], [0.499, 5.951, 18.598], [2.252, 6.788, 20.337], [0.348, 5.221, 16.657], [4.153, 0.795, 19.691], [9.227, 9.607, 17.176], [3.624, 5.56, 13.567], [2.242, 2.372, 19.907], [5.773, 4.267, 21.03], [1.232, 4.028, 9.044], [0.502, -0.044, 21.561], [5.753, 6.787, 20.331], [4.013, 6.44, 22.274], [6.873, 5.511, 14.38], [0.508, 8.876, 22.862], [7.477, 8.732, 18.885], [5.696, 8.674, 15.096], [7.502, 8.879, 22.862], [2.28, 6.436, 16.676], [2.272, 4.264, 21.032], [0.513, 6.436, 22.28], [7.518, 3.426, 19.331], [7.528, 5.251, 20.533], [0.508, 3.349, 19.522], [6.132, 4.353, 16.52], [1.073, 3.761, 12.481], [5.762, 9.359, 21.002], [7.577, 2.964, 16.94], [3.752, 8.409, 14.816], [0.292, 5.62, 12.831], [9.253, 7.717, 18.506], [5.753, 2.354, 19.89], [2.259, 7.69, 22.142], [7.593, 7.852, 15.263], [2.457, 1.61, 17.952], [0.448, 0.841, 19.716], [9.266, 6.783, 20.336], [9.256, 9.354, 21.016], [2.213, 7.564, 18.364], [9.593, 7.588, 13.251], [9.484, 6.951, 16.643], [4.256, 5.315, 16.962], [2.42, 9.815, 15.174], [3.71, 3.968, 15.664], [7.729, 6.91, 13.266], [2.135, 9.471, 17.18], [9.426, 8.573, 15.447], [0.479, -0.155, 17.999], [1.012, 3.424, 16.71], [2.548, 6.786, 14.688], [0.614, 9.27, 14.492], [1.576, 1.738, 14.352], [5.733, 9.526, 17.194], [3.917, 0.974, 10.827], [2.422, 3.503, 10.707]]}, "notes_on_the_results": {"known_limit": "The melt's height was fixed by an assumed volume for each oxide, mostly near its crystal's, so the added thickness largely repeats that input, and says little about which volumes suit a glass. Also, the blank's own HfO₂ opens about two Si–O–Si bridges a cell, and leaves about four more oxygens on one Si, so a gain in bridges against the blank needn't mean that a layer makes any. "}, "run_times": ["melt and quench of 2 cells with the learned potential PET-MAD, 64 runs (160 atoms): 1,959 to 4,689 s each on 4 vCPUs (AMD EPYC, Intel Xeon).", "r²SCAN relaxation, 128 runs (160 atoms): 95 to 532 s each on 16 vCPUs (AMD EPYC, Intel Xeon).", "HSE06 single point, 4 runs (160 atoms): 400 to 609 s each on 16 vCPUs (AMD EPYC, Intel Xeon)."]}